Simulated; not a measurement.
{"formula": "MgGa6Sn", "space_group": "P4/mmm", "property": "Bader charges", "method": {"name": "r²SCAN, with Bader's analysis of the density", "program": "our DFT code", "known_error": "In our tests on over 100 crystals, our DFT code's and VASP's mean charges of an element differed by 0.01 e in the median, and by about 0.3 e at most, in perchlorates, where our DFT code's match a calculation with all the electrons."}, "notes": ["Sites are numbered by element in the order of the structure's list, and are given only where an element's atoms differ by 0.05 e or more.", "A Bader charge is not an oxidation state: in a salt it's usually smaller, and in an alloy it also counts how the atoms share the space.", "Our own script averages the atoms' charges, and gives any maximum of the density on a bond between two like atoms of a non-metal or metalloid to those atoms.", "Electrons between the atoms, as in an electride, count as an atom's unless the density has a maximum there.", "The values leave out spin–orbit coupling.", "The remaining notes are on the crystal's structure and ground state.", "r²SCAN puts grey tin, the reference for Sn, about 0.1 eV per atom too far below white tin, the metal (against the real difference in Mehl et al., arXiv:2010.07168). So a metal's formation energy can be about 0.1 eV too high for each Sn atom, as our fit to measured intermetallics also finds, with a wide scatter. That changes its energy above the hull only where elemental Sn is a competing phase."], "values": {"mean_charges_e": {"Mg": 1.56, "Ga": -0.28, "Sn": 0.1}, "charges_of_unlike_sites_e": {"Ga1": -0.62, "Ga2": -0.01, "Ga3": -0.26}, "mean_basin_volumes_Å3": {"Mg": 6.3, "Ga": 20.7, "Sn": 23.4}}, "structure": {"cell": {"a": 4.111, "c": 9.098}, "sites": [["Mg", "1a", 0, 0, 0], ["Ga", "1c", 0.5, 0.5, 0], ["Ga", "1d", 0.5, 0.5, 0.5], ["Ga", "4i", 0, 0.5, 0.2332], ["Sn", "1b", 0, 0, 0.5]], "relaxed_in": "r²SCAN", "starting_structure": "a calculated one from the Alexandria database"}, "ground_state": {"method": "r²SCAN", "program": "our DFT code", "energy_above_hull_meV_per_atom": 154, "magnetic_order": "none"}, "run_times": {"this_property": ["Our DFT code, r²SCAN single point with Bader charges (8 atoms, 576 k-points): 21 s on 4 vCPUs (Intel Xeon)."]}}